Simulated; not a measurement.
{"formula": "BaSc2Pt2", "space_group": "I4/mmm", "property": "electric field gradients and quadrupole couplings", "method": {"name": "r²SCAN", "program": "dft", "known_error": "These runs use's own PAW data, which differ from the ground state's."}, "notes": ["The gradients are for atoms at rest. Vzz is the tensor's principal value of largest size. A coupling is the size of eQVzz/h, for the isotope's tabulated quadrupole moment Q (Stone, IAEA, INDC(NDS)-0833, 2021).", "Spin–orbit coupling is left out, which can move the gradients at and beside Pt. In our tests it moved some heavy elements' by next to nothing, and Bi's in Bi₂Se₃ by over half.", "We haven't compared a gradient at Pt with measurement, so the known error doesn't cover it."], "caution": "Some of these results are doubtful; see the notes after them.", "values": {"sites": {"Ba": {"Vzz_1e21_V_per_m2": 5.58, "asymmetry": 0.0, "isotope": "137Ba", "quadrupole_coupling_size_MHz": 31.8, "highest_NQR_line_MHz": 15.9}, "Sc": {"Vzz_1e21_V_per_m2": 3.0, "asymmetry": 0.0, "isotope": "45Sc", "quadrupole_coupling_size_MHz": 16.0, "highest_NQR_line_MHz": 3.42}, "Pt": {"Vzz_1e21_V_per_m2": -28.1, "asymmetry": 0.0, "Vzz_axis": "along c (towards a neighbouring Pt)"}}}, "structure": {"cell": {"a": 4.538, "c": 11.851}, "sites": [["Ba", "2a", 0, 0, 0], ["Sc", "4d", 0, 0.5, 0.25], ["Pt", "4e", 0, 0, 0.3778]], "relaxed_in": "r²SCAN", "starting_structure": "a calculated one from the Alexandria database"}, "ground_state": {"method": "r²SCAN", "program": "dft", "energy_above_hull_meV_per_atom": 57, "magnetic_order": "none"}, "notes_on_the_results": {"notes": ["By Löwdin's projections in the DFT code, Pt's d orbitals hold 9.04 electrons, and dxy + dx²−y² − (dxz + dyz)/2 − dz² is +0.04, with z along the axis of Vzz. These counts move charge from anions to cations, so they compare only between sites with like neighbours, and to about 0.03 electron. A positive imbalance makes Vzz more positive, but uneven p orbitals, which aren't counted, often outweigh it.", "The gradient at Pt is what is left of large parts that cancel.", "At Ba and Sc, a coarser mesh of k-points may change the gradient by up to a quarter, or by 0.04 × 10²¹ V/m² where it is small.", "The remaining notes are on the crystal's structure and ground state.", "Spin–orbit coupling takes the ground state's density of states at the Fermi level from 0.72 to 0.54 per eV per atom. So large a change may come from a sharp peak, and is then unreliable."]}, "run_times": {"this_property": ["r²SCAN single point with electric field gradients (5 atoms, 3,888 k-points): 52 s on 4 vCPUs (Intel Xeon).", "r²SCAN single point with electric field gradients on a coarser k-mesh as a check (5 atoms, 1,600 k-points): 30 s on 4 vCPUs (Intel Xeon).", "r²SCAN single point (5 atoms, 864 k-points): 15 s on 4 vCPUs (AMD EPYC).", "Together these used 6.5 vCPU-minutes."]}}